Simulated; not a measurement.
{"formula": "Sr3IrGe3", "space_group": "Cmcm", "property": "Bader charges", "method": {"name": "r²SCAN, with Bader's analysis of the density", "program": "our DFT code", "known_error": "In our tests on over 100 crystals, our DFT code's and VASP's mean charges of an element differed by 0.01 e in the median, and by about 0.3 e at most, in perchlorates, where our DFT code's match a calculation with all the electrons."}, "notes": ["Sites are numbered by element in the order of the structure's list, and are given only where an element's atoms differ by 0.05 e or more.", "A Bader charge is not an oxidation state: in a salt it's usually smaller, and in an alloy it also counts how the atoms share the space.", "Our own script averages the atoms' charges, and gives any maximum of the density on a bond between two like atoms of a non-metal or metalloid to those atoms.", "Electrons between the atoms, as in an electride, count as an atom's unless the density has a maximum there.", "The values leave out spin–orbit coupling."], "values": {"mean_charges_e": {"Sr": 1.31, "Ir": -1.24, "Ge": -0.9}, "charges_of_unlike_sites_e": {"Ge1": -1.39, "Ge2": -0.65}, "mean_basin_volumes_Å3": {"Sr": 20.0, "Ir": 30.8, "Ge": 27.7}}, "structure": {"cell": {"a": 4.356, "b": 11.321, "c": 14.09}, "sites": [["Sr", "4c", 0, 0.0125, 0.25], ["Sr", "8f", 0, 0.2712, 0.6014], ["Ir", "4a", 0, 0, 0], ["Ge", "4c", 0, 0.3088, 0.25], ["Ge", "8f", 0, 0.4411, 0.0859]], "relaxed_in": "r²SCAN", "starting_structure": "a calculated one from the Alexandria database"}, "ground_state": {"method": "r²SCAN", "program": "our DFT code", "energy_above_hull_meV_per_atom": 90, "magnetic_order": "none"}, "run_times": {"this_property": ["Our DFT code, r²SCAN single point with Bader charges (14 atoms, 288 k-points): 37 s on 16 vCPUs (Intel Xeon)."]}}